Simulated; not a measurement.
{"material": "amorphous B₆₅Al₁₉Si₁₀Mg₆ oxide", "nominal_atomic_percent": {"Al": 7.54, "B": 25.79, "Mg": 2.38, "O": 60.32, "Si": 3.97}, "how_its_cells_were_made": "The learned potential PET-MAD-S 1.6 cooled 6 melts of about 99 atoms (starting temperature 3100 to 3600 K) at 84 to 100 K/ps, with its pressure corrected to DFT's, to 45% of their starting temperature, and then to 300 K in a few ps. VASP, in r²SCAN+rVV10 without spin, then relaxed each glass's atoms and volume at 0 K. Springs kept the hot anions from pairing. So fast a quench leaves more disorder than a real glass has, and the composition may really crystallise or unmix.", "cell": "Number 5 of 6. One cell's values scatter about the glass's.", "atoms_in_the_cell": {"Al": 7, "B": 25, "Mg": 3, "O": 59, "Si": 4}, "structure": {"method": "A learned potential's quench, last relaxed in r²SCAN+rVV10 by our DFT code.", "cubic_cell_side_angstrom": 10.632, "positions_angstrom": {"Al": [[8.94, 8.11, 2.64], [8.23, 0.55, 0.57], [7.75, 5.97, 0.87], [2.14, 2.37, 3.08], [8.8, 7.98, 7.37], [5.3, 10.01, 0.21], [3.78, 9.14, 6.88]], "B": [[2.69, 2.57, 5.59], [4.38, 2.68, 1.32], [3.29, 3.9, 7.62], [0.01, 10.26, 10.42], [9.69, 4.67, 10.34], [7.99, 1.17, 8.31], [4.29, 4.91, 0.88], [7.18, 6.54, 3.62], [8.85, 8.43, 10.38], [1.23, 4.81, 3.8], [4.14, 3.23, 9.76], [0.14, 9.83, 6.02], [6.53, 4.56, 6.16], [1.81, 9.12, 9.19], [6.72, 10.04, 2.57], [5.7, 0.32, 8.01], [5.23, 2.62, 5.33], [3.4, 0.41, 2.05], [10.53, 1.47, 1.47], [3.24, 6.08, 8.86], [10.42, 1.17, 7.46], [10.56, 3.25, 8.68], [1.95, 7.12, 10.59], [0.21, 2.8, 4.85], [9.74, 5.4, 8.05]], "Mg": [[5.08, 0.12, 4.98], [8.01, 2.15, 5.67], [9.26, 5.42, 5.22]], "O": [[0.24, 4.19, 4.64], [3.9, 2.12, 5.08], [9.19, 1.47, 1.63], [7.9, 9.45, 2.87], [5.45, 0.0, 9.27], [6.2, 1.78, 4.98], [3.22, 5.22, 7.79], [2.54, 9.1, 8.08], [8.18, 1.19, 9.61], [3.84, 4.46, 10.27], [3.31, 9.77, 5.27], [4.64, 7.73, 6.45], [6.92, 6.09, 2.39], [2.47, 0.22, 3.07], [0.94, 6.13, 3.65], [5.71, 8.36, 0.2], [9.9, 8.96, 6.5], [3.69, 1.84, 2.2], [2.11, 8.45, 10.38], [3.93, 2.98, 8.45], [2.26, 4.12, 3.3], [9.55, 5.66, 9.37], [0.75, 9.64, 4.79], [2.51, 3.37, 6.62], [5.35, 3.82, 5.94], [0.59, 9.79, 9.29], [6.23, 6.75, 4.57], [7.25, 8.15, 6.64], [1.63, 6.63, 1.18], [9.45, 6.3, 7.06], [6.56, 5.91, 10.26], [10.62, 8.28, 2.46], [8.68, 8.23, 9.1], [9.79, 2.1, 4.99], [8.55, 6.84, 3.89], [10.2, 4.14, 7.68], [9.01, 1.23, 7.35], [9.04, 4.8, 0.86], [2.05, 6.25, 9.52], [10.43, 3.54, 10.0], [0.72, 2.24, 2.2], [0.52, 0.63, 0.51], [9.36, 9.74, 0.18], [5.62, 10.14, 3.29], [1.57, 2.18, 4.83], [6.68, 0.02, 1.21], [6.36, 5.7, 6.89], [4.95, 10.49, 6.97], [3.82, 10.32, 1.06], [4.56, 2.27, 0.03], [0.41, 2.03, 8.31], [0.52, 0.34, 6.71], [7.74, 4.14, 5.71], [6.78, 1.15, 7.65], [8.57, 7.62, 0.84], [4.63, 3.92, 1.78], [2.45, 8.24, 3.25], [4.41, 6.22, 1.05], [4.34, 6.85, 9.12]], "Si": [[6.09, 7.15, 6.17], [5.29, 6.89, 10.43], [2.21, 9.57, 4.13], [1.26, 7.34, 2.6]]}}, "density": {"method": "The volume that VASP's r²SCAN+rVV10 gave after the learned potential's quench.", "known_error": "It was 4% from the measured density (root mean square) in 45 oxide glasses and dense films.", "g_per_cm3": 2.19}, "thermal_conductivity": {"method": "Calculated by the harmonic theory of Allen and Feldman, in r²SCAN+rVV10 without spin, by our plane-wave PAW DFT code. That relaxed the cell's atoms again at its volume, to 0.003 eV/Å, and found its force constants by perturbation theory, at 500 eV and Γ. They were interpolated to 4×4×4 wavevectors, with the long-ranged forces of the Born charges. A mode's diffusivity sums its couplings to the others by the heat flux, and we gave that sum's delta function a Gaussian's standard deviation of 1.9 meV, which is four spacings of the lower half of the modes. The modes have Bose–Einstein statistics, and the structure is frozen at every temperature. Anharmonicity, the long free paths of sound waves, any electrons' heat and a film's interfaces are left out.", "known_error": "It usually reads low, and it failed its check on films. For about 55 bulk oxide glasses at room temperature, it gave a median 0.8 of the measured value, and 0.65 to 1.1 for eight in ten. About a quarter of those were measured as diffusivities, which we multiplied by our own heat capacities. For 19 oxide and nitride films the median was 0.8 too, but that range was 0.5 to 1.6, and it predicted the changes between one laboratory's films no better than assuming none. In–Zn and In–Ga–Zn oxides read 0.45 to 0.75, and no oxide of Hf or Zr could be checked. Other temperatures are nearly unchecked, and the cold values can be much lower still, as Si₃N₄'s was at 100 K.", "at_300_k_w_per_m_k": 0.744, "along_x_y_and_z_at_300_k_w_per_m_k": [0.74, 0.716, 0.775], "by_temperature_w_per_m_k": {"100 K": 0.369, "150 K": 0.509, "200 K": 0.611, "250 K": 0.686, "300 K": 0.744, "400 K": 0.827, "500 K": 0.882, "600 K": 0.921}}, "dielectric_response": {"method": "Perturbation theory in r²SCAN+rVV10 by our DFT code, on a shifted 2×2×2 mesh, with the ions' part from the harmonic modes at Γ. One soft mode can dominate that part in a cell.", "known_error": "These weren't themselves checked against measurements. In 356 oxide cells both constants were a median 2% above those of a method in VASP, whose static constant erred by about 25% against measured oxides. That one was 1.6 to 1.8 times too high for five of nine films with much La or Zr, and only 0.4 to 0.6 of the four highest measured constants, those of Nb₂O₅, SrTa₂O₆, LaLuO₃ and a bismuth borate.", "electronic_dielectric_constant": 2.3, "static_dielectric_constant": 4.65, "mean_born_charges_e": {"Al": 2.76, "B": 2.16, "Mg": 2.08, "O": -1.57, "Si": 3.2}}, "run_times": ["r²SCAN+rVV10 relaxation, perturbation theory with a field and Allen–Feldman sums in our DFT code (98 atoms): 419 s on 16 vCPUs (AMD EPYC)."]}